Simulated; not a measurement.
{"material": "amorphous Si₆₅N₂₄H₁₁ at 2.355 g/cm³", "family": "covalent amorphous films", "design": {"base": "Si", "second": "N", "second_percent": 24, "third": "H", "third_percent": 11, "fourth": null, "fourth_percent": 0, "packing": 94}, "nominal_atomic_percent": {"H": 11.0, "N": 24.0, "Si": 65.0}, "method": "One cell of this glass, which learned potentials quenched from the melt and DFT then relaxed. One cell's values scatter about the glass's. Springs hindered gas molecules from forming while it was hot, and where there is Si they also hinder any O from bonding to C or H. The density is an input. So fast a quench leaves far more dangling bonds than a real film has, and the composition may really crystallise or unmix. VASP then calculated the cells in r²SCAN+rVV10 at one k-point, without spin. A cell counts as relaxed if no force is over 0.15 eV/Å. A learned potential proposes how the ions follow a strain or a field, and directions in which it slides are pinned. That can leave one cell's modulus a fifth too high. The moduli are Voigt's averages, an upper bound. Neighbours are counted within 0.4 Å of the sum of their covalent radii but not across four-membered rings, and their means are over the atoms other than hydrogen. The mean bond length averages each kind of bond's median, and leaves out bonds to hydrogen. The formation energy is from the elements' crystals and molecules, whose runs had their own cutoff and k-meshes, with no correction. The electrons' responses are plain r²SCAN's. The spectrum is of independent electrons on a finer mesh, with the empty bands raised by HSE06's shift. The index is at 633 nm, from ε∞ in a finite field, with that spectrum's dispersion. A defect's absorption can pull a cell's index below √ε∞.", "check_against_measurements": {"summary": "Against measurements on deposited films, at their measured densities, this method's mean error, and its root-mean-square error in a change, were: Young's modulus 15% high and 31% (9 cases, and 4 with no value); index 31% high and 76% (10 cases, and 7 with no value); dielectric constant κ 4% low and 23% (13 cases, and 1 with no value). Over amorphous materials of all sorts, they were 1% high and 2% for 50 bond lengths, and 1% high and 13% for 53 coordination numbers. The index did no better than predicting no change. No formation energy or thermal conductivity was compared.", "properties": {"Young's modulus": {"bar": "missed, with an error in a change of 31%, against a bar of 22% and 143% for predicting no change", "least_change_taken_as_resolved": "37%"}, "dielectric constant κ": {"bar": "missed, with an error in a change of 23%, against a bar of 15% and 40% for predicting no change", "least_change_taken_as_resolved": "27%"}, "mean bond length": {"bar": "missed, with an error in a change of 2.7% among films, against a bar of 2% and 22% for predicting no change", "least_change_taken_as_resolved": "4%"}, "mean coordination number": {"bar": "missed, with an error in a change of 13% (15% among films), against a bar of 10% and 69% for predicting no change", "least_change_taken_as_resolved": "17%"}}, "failed": {"refractive index": "an error in a change of 76%, against a bar of 3.5% and 18% for predicting no change"}}, "atoms_in_the_cell": {"H": 12, "N": 26, "Si": 70}, "density_g_per_cm3": 2.355, "youngs_modulus_gpa": 124.532, "mean_coordination": 3.729, "mean_bond_length_angstrom": 2.097, "formation_energy_ev_per_atom": -0.289, "pressure_gpa": -0.28, "bulk_modulus_gpa": 83.597, "shear_modulus_gpa": 49.744, "hse06_gap_between_levels_at_gamma_ev": 0.155, "failures": ["It gave no response to a field. Its gap in r²SCAN is under 0.25 eV, which is too narrow for a finite field."], "structure_from_the_learned_potential": {"cubic_cell_side_angstrom": 11.82, "positions_angstrom": {"H": [[0.653, 1.162, 7.776], [0.917, 6.457, 5.041], [0.779, 7.216, 3.127], [3.579, 2.097, 7.675], [7.371, 3.134, 5.761], [2.68, 2.782, 4.964], [6.03, 9.915, 1.523], [0.475, 4.303, 6.654], [2.458, 3.975, 8.582], [10.669, 7.435, 4.902], [2.784, 2.086, 0.006], [0.744, 4.699, 3.764]], "N": [[8.644, 3.322, 10.822], [5.927, 6.372, 3.47], [9.012, 9.121, 5.968], [3.669, 7.518, 2.193], [9.462, 6.475, 6.953], [4.239, 7.374, 5.257], [7.378, 7.901, 7.934], [0.201, 6.292, 8.21], [3.51, 5.159, 4.293], [10.241, 5.121, 9.348], [2.535, 7.585, 8.12], [2.552, 4.682, 9.304], [4.516, 0.354, 5.932], [7.727, 5.006, 8.584], [6.537, 5.823, 6.261], [6.071, 3.934, 10.531], [5.012, 3.301, 5.892], [6.816, 10.679, 7.102], [1.553, 6.632, 5.807], [6.346, 8.601, 5.365], [11.281, 4.308, 6.601], [11.656, 8.581, 6.968], [6.842, 6.06, 0.705], [4.196, 9.676, 6.984], [3.809, 5.457, 7.118], [3.927, 9.923, 4.221]], "Si": [[4.712, 2.561, 2.585], [9.711, 0.801, 0.938], [10.041, 11.273, 8.253], [8.606, 8.327, 2.537], [3.371, 11.536, 4.728], [11.127, 1.558, 8.315], [3.455, 10.937, 1.166], [0.516, 4.108, 2.423], [11.566, 6.153, 9.869], [5.319, 4.678, 6.905], [10.642, 5.452, 7.689], [0.872, 1.78, 2.737], [3.254, 9.15, 2.764], [10.254, 4.647, 1.562], [6.681, 0.607, 10.455], [4.114, 4.378, 1.339], [2.833, 7.179, 0.632], [0.959, 8.637, 2.691], [1.054, 7.38, 7.267], [5.212, 9.015, 10.074], [8.086, 0.109, 7.044], [4.769, 1.847, 6.796], [4.36, 6.92, 10.629], [1.014, 11.318, 5.379], [7.073, 2.737, 11.37], [10.577, 2.77, 6.307], [0.124, 10.275, 7.32], [6.399, 3.913, 8.797], [8.05, 6.667, 11.372], [8.029, 0.478, 2.546], [5.925, 6.941, 5.084], [11.002, 8.111, 11.01], [7.478, 8.401, 9.629], [1.715, 10.465, 9.141], [9.325, 9.817, 4.354], [9.876, 7.065, 0.941], [6.974, 2.506, 1.951], [1.976, 4.99, 0.844], [5.568, 5.225, 11.621], [3.48, 0.136, 9.254], [3.127, 0.88, 2.694], [3.434, 9.039, 8.432], [5.077, 11.146, 7.259], [7.78, 6.284, 7.423], [9.021, 0.54, 4.718], [10.078, 2.906, 11.748], [6.7, 1.606, 8.247], [8.708, 4.889, 10.014], [11.487, 1.29, 4.756], [2.046, 1.313, 10.772], [11.562, 10.3, 3.645], [4.612, 8.987, 5.479], [4.779, 11.124, 11.027], [7.273, 6.265, 2.419], [9.445, 9.714, 9.974], [7.381, 9.087, 6.634], [1.433, 11.015, 11.741], [11.712, 11.752, 1.671], [7.501, 10.197, 1.529], [10.197, 7.901, 6.23], [0.103, 2.578, 10.289], [4.301, 6.04, 2.936], [8.437, 11.183, 11.431], [1.076, 8.732, 0.364], [8.638, 2.946, 5.026], [3.302, 6.098, 8.662], [1.307, 4.571, 10.508], [3.166, 6.148, 5.658], [3.931, 3.502, 4.545], [8.394, 4.172, 2.959]]}}, "structure_relaxed_by_dft": {"cubic_cell_side_angstrom": 11.82, "positions_angstrom": {"H": [[0.678, 1.191, 7.776], [0.927, 6.524, 5.025], [0.791, 7.238, 3.158], [3.662, 2.025, 7.801], [7.371, 3.154, 5.793], [2.649, 2.77, 4.956], [6.032, 9.874, 1.512], [0.507, 4.349, 6.646], [2.442, 3.942, 8.576], [10.649, 7.438, 4.881], [2.743, 2.143, 0.048], [0.775, 4.72, 3.77]], "N": [[8.637, 3.319, 10.807], [5.925, 6.36, 3.46], [9.008, 9.114, 5.965], [3.681, 7.515, 2.176], [9.453, 6.47, 6.953], [4.238, 7.373, 5.248], [7.368, 7.905, 7.927], [0.199, 6.299, 8.21], [3.512, 5.156, 4.293], [10.238, 5.123, 9.341], [2.537, 7.576, 8.142], [2.536, 4.66, 9.291], [4.514, 0.359, 5.918], [7.708, 5.016, 8.592], [6.524, 5.824, 6.263], [6.064, 3.913, 10.542], [4.985, 3.286, 5.895], [6.824, 10.693, 7.075], [1.555, 6.641, 5.812], [6.346, 8.597, 5.363], [11.312, 4.328, 6.581], [11.655, 8.575, 6.96], [6.851, 6.055, 0.699], [4.216, 9.662, 7.003], [3.814, 5.455, 7.112], [3.921, 9.922, 4.229]], "Si": [[4.715, 2.568, 2.586], [9.702, 0.808, 0.921], [10.068, 11.272, 8.247], [8.628, 8.31, 2.524], [3.356, 11.533, 4.729], [11.136, 1.566, 8.311], [3.424, 10.947, 1.164], [0.53, 4.133, 2.424], [11.57, 6.147, 9.867], [5.319, 4.667, 6.902], [10.646, 5.45, 7.681], [0.856, 1.791, 2.741], [3.263, 9.156, 2.754], [10.254, 4.656, 1.566], [6.675, 0.578, 10.472], [4.115, 4.371, 1.337], [2.832, 7.178, 0.609], [0.962, 8.653, 2.712], [1.057, 7.38, 7.274], [5.21, 9.008, 10.099], [8.115, 0.105, 7.029], [4.795, 1.833, 6.803], [4.379, 6.899, 10.613], [1.023, 11.329, 5.381], [7.078, 2.716, 11.366], [10.601, 2.792, 6.299], [0.143, 10.267, 7.301], [6.402, 3.901, 8.809], [8.057, 6.674, 11.363], [8.025, 0.482, 2.542], [5.923, 6.938, 5.073], [11.016, 8.103, 11.0], [7.482, 8.394, 9.629], [1.699, 10.466, 9.151], [9.305, 9.804, 4.342], [9.9, 7.057, 0.935], [6.974, 2.522, 1.949], [1.99, 4.991, 0.83], [5.575, 5.21, 11.632], [3.422, 0.185, 9.26], [3.116, 0.893, 2.692], [3.424, 9.04, 8.447], [5.083, 11.151, 7.26], [7.774, 6.283, 7.418], [9.031, 0.562, 4.692], [10.068, 2.917, 11.758], [6.721, 1.593, 8.268], [8.711, 4.893, 10.011], [11.469, 1.274, 4.761], [2.015, 1.349, 10.817], [11.553, 10.319, 3.64], [4.616, 8.985, 5.48], [4.737, 11.127, 11.013], [7.279, 6.257, 2.412], [9.482, 9.697, 9.964], [7.381, 9.092, 6.629], [1.406, 11.015, 11.744], [11.703, 11.768, 1.666], [7.496, 10.181, 1.54], [10.194, 7.892, 6.228], [0.077, 2.581, 10.298], [4.294, 6.041, 2.935], [8.447, 11.155, 11.426], [1.074, 8.717, 0.378], [8.634, 2.959, 5.046], [3.297, 6.07, 8.656], [1.298, 4.561, 10.51], [3.163, 6.151, 5.653], [3.905, 3.494, 4.539], [8.403, 4.179, 2.981]]}}, "run_times": ["melt and quenches on learned NEPs in LAMMPS, and an anneal on PET-MAD-S 1.6, 6 runs (108 to 109 atoms): 5,968 to 6,188 s each on 4 vCPUs (AMD EPYC).", "r²SCAN+rVV10 relaxation in VASP, 6 runs (108 to 109 atoms): 316 to 1,201 s each on 16 vCPUs (AMD EPYC, Intel Xeon).", "r²SCAN response to a field in VASP, with no result, 3 runs: 60 to 137 s each on 16 vCPUs (AMD EPYC, Intel Xeon).", "r²SCAN+rVV10 elastic constants in VASP, 6 runs (108 to 109 atoms): 808 to 2,076 s each on 16 vCPUs (AMD EPYC, Intel Xeon).", "HSE06 levels in VASP, 4 runs (108 to 109 atoms): 119 to 816 s each on 16 vCPUs (AMD EPYC, Intel Xeon).", "r²SCAN optical spectrum in VASP, 4 runs (108 to 109 atoms): 570 to 617 s each on 16 vCPUs (AMD EPYC, Intel Xeon).", "r²SCAN response to a field in VASP (109 atoms): 3,581 s on 16 vCPUs (AMD EPYC).", "r²SCAN+rVV10 force constants in VASP (109 atoms): 905 s on 16 vCPUs (AMD EPYC)."]}